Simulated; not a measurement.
{"formula": "Ag3Mg2RuO6", "space_group": "C2/m", "property": "effective masses", "method": {"name": "r²SCAN without spin–orbit coupling or phonons, as the bare bands' conductivity masses, averaged over each edge's carriers at 300 K", "program": "The DFT code and BoltzTraP2 26.3.1", "known_error": "We have no test on magnets, whose masses depend strongly on the functional."}, "notes": ["A carrier's mass is the harmonic mean over directions.", "The distance to the next band is the least at one k-point, among the states within 0.1 eV of the edge.", "The moments are held in their order, which a real crystal may have lost at 300 K. Another order, even of nearly the same energy, can halve or double a heavy mass.", "The remaining notes are on the crystal's structure and ground state.", "r²SCAN can choose the wrong magnetic order, or give one to a crystal that really has none."], "caution": "Some of these results are doubtful; see the notes after them.", "values": {"electron_mass_mₑ": 2.2, "electron_masses_by_direction_mₑ": {"normal to the ab plane": 1.8, "along a": 2.3, "along b": 2.9}, "electron_density_of_states_mass_mₑ": 3.4, "effective_density_of_conduction_states_at_300_K_per_cm3": 1.6e+20, "distance_to_the_next_conduction_band_of_its_spin_eV": 0.02, "hole_mass_mₑ": 2.0, "hole_masses_by_direction_mₑ": {"at 11° from c": 1.0, "along b": 2.4, "at 11° from the normal to the bc plane": 12}, "hole_density_of_states_mass_mₑ": 3.1, "effective_density_of_valence_states_at_300_K_per_cm3": 1.3e+20, "distance_to_the_next_valence_band_of_its_spin_eV": 0.11}, "structure": {"cell": {"a": 5.283, "b": 8.993, "c": 6.422, "beta": 113.26}, "sites": [["Ag", "2a", 0, 0, 0], ["Ag", "4g", 0, 0.3306, 0], ["Mg", "4h", 0, 0.3341, 0.5], ["Ru", "2c", 0, 0, 0.5], ["O", "4i", 0.4003, 0, 0.6832], ["O", "8j", 0.0752, 0.1587, 0.3218]], "relaxed_in": "r²SCAN", "starting_structure": "a calculated one from the Alexandria database"}, "ground_state": {"method": "r²SCAN", "program": "dft", "energy_above_hull_meV_per_atom": 24, "magnetic_order": "antiferromagnetic"}, "notes_on_the_results": {"notes": ["HSE06 puts a band edge in another valley, so the masses may differ from these.", "The gap of these bands, 0.83 eV, is well under HSE06's, 1.87, so their edges may be other states than the real ones, or have other shapes.", "The magnetic cell is twice as large as the crystal's primitive cell. That folds the bands, so the next band can be the same one, brought from another wavevector.", "The remaining notes are on the crystal's structure and ground state.", "Started from a learned potential's guess instead, DFT relaxes the crystal into another form, with space group C2/m and 12.48 Å³ per atom, which is 98 meV per atom lower, and which the energy above the hull doesn't count.", "Without a U, the gap in r²SCAN of a compound with moments on an open d shell can be several times too narrow.", "The ground state leaves out spin–orbit coupling, which is strong on Ru, and can change or remove the moments, and with them the order and any gap."]}, "run_times": {"this_property": ["r²SCAN single point with band energies, 5 runs (24 atoms, 147 k-points, spin-polarised): from 43 s (bands at 59 k-points) to 82 s (bands at 320 k-points) on 16 vCPUs (AMD EPYC), summing to 5.8 min.", "BoltzTraP2, band interpolation and Boltzmann transport (24 atoms, 12 bands, 581 irreducible k-points): 9 s on 4 vCPUs (AMD EPYC).", "Together these used 94 vCPU-minutes."]}}